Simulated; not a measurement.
{"formula": "Ti3CoAl2C", "space_group": "Fd-3m", "property": "electric field gradients and quadrupole couplings", "method": {"name": "r²SCAN", "program": "dft", "known_error": "In our tests on 74 crystals, 83 quadrupole couplings of various elements lay typically 10% from the measured ones, and within 25% four times in five, though small ones can be far off."}, "notes": ["The gradients are for atoms at rest. Vzz is the tensor's principal value of largest size. A coupling is the size of eQVzz/h, for the isotope's tabulated quadrupole moment Q (Stone, IAEA, INDC(NDS)-0833, 2021).", "The remaining notes are on the crystal's structure and ground state.", "r²SCAN puts the magnetic metals Cr, Fe and Co too low in energy beside many of their compounds, so one that has been made can seem unstable, most of all where that element is among its competing phases."], "caution": "Some of these results are doubtful; see the notes after them.", "structure": {"origin_choice": 2, "cell": {"a": 11.377}, "sites": [["Ti", "48f", 0.4303, 0.125, 0.125], ["Co", "16c", 0, 0, 0], ["Al", "32e", 0.2074, 0.2074, 0.2074], ["C", "16d", 0.5, 0.5, 0.5]], "relaxed_in": "r²SCAN", "starting_structure": "a guess, made by putting other elements into another crystal's structure, and relaxing or resizing it with learned potentials"}, "values": {"sites": {"Ti": {"Vzz_1e21_V_per_m2": -4.51, "asymmetry": 0.72, "isotope": "49Ti", "quadrupole_coupling_size_MHz": 26.9, "highest_NQR_line_MHz": 5.45}, "Co": {"Vzz_1e21_V_per_m2": -0.62, "asymmetry": 0.0, "isotope": "59Co", "quadrupole_coupling_size_MHz": 6.29, "highest_NQR_line_MHz": 1.35}, "Al": {"Vzz_1e21_V_per_m2": 0.88, "asymmetry": 0.0, "Vzz_axis": "along ⟨111⟩", "isotope": "27Al", "quadrupole_coupling_size_MHz": 3.13, "highest_NQR_line_MHz": 0.939}, "C": {"Vzz_1e21_V_per_m2": -0.1, "asymmetry": 0.0}}}, "ground_state": {"method": "r²SCAN", "program": "dft", "energy_above_hull_meV_per_atom": 16, "magnetic_order": "none"}, "notes_on_the_results": {"notes": ["Among the atoms of Al, Vzz lies along 4 different directions.", "By Löwdin's projections, Al's p orbital along the axis of Vzz holds 0.82 electrons, and the two across it 0.91 each on average. These counts move charge from anions to cations, so they compare only between sites with like neighbours, and to about 0.03 electron. In our tests an imbalance of under 0.2 electron followed the gradient poorly.", "At Ti, Co and C, a coarser mesh of k-points may change the gradient by up to a quarter, or by 0.04 × 10²¹ V/m² where it is small."]}, "run_times": {"this_property": ["r²SCAN single point with electric field gradients (28 atoms, 7×7×7 k-mesh): 8 s on 16 vCPUs (Intel Xeon).", "r²SCAN single point with electric field gradients (28 atoms, 5×5×5 k-mesh): 18 s on 4 vCPUs (Intel Xeon).", "r²SCAN single point (28 atoms, 6×6×6 k-mesh): 47 s on 4 vCPUs (Intel Xeon).", "Together these used 6.5 vCPU-minutes."]}}